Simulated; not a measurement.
{"formula": "Tl2Sc2ZrSe6", "space_group": "C2/m", "property": "relaxed structure and formation energy", "method": {"name": "r²SCAN+rVV10", "program": "our DFT code"}, "notes": ["A learned potential took the relaxation's first steps, and DFT finished it. No distortion of lower symmetry was looked for, except any that an order of spins or orbitals brings, so the crystal may be unstable against one.", "The values with spin–orbit coupling rest on a further run, with no atom moved. All the others leave it out. In our tests on six compounds, our DFT code and VASP differed by 0.01 eV per atom on average in the coupling's effect on the formation energy.", "The hull is built from a list of measured and predicted phases of these elements, in the same method. Most of those were relaxed by a learned potential and then loosely by DFT, which in a few left the potential's cell as it was.", "In our tests the cohesive energies of 22 transition metals missed by 0.4 eV per atom on average, and a compound carries its elements' errors in proportion.", "Without spin–orbit coupling, which lowers free atoms of Tl, Pb, Bi and Po, the cohesive energy is too high.", "A label such as Se1 counts that element's sites, in the structure's order.", "Our list of phases has no other structure of this formula, so none was compared.", "Without spin–orbit coupling, a narrow gap in r²SCAN+rVV10 of a compound of Sb, Te, Hg or Tl can be too wide as well as too narrow."], "values": {"formation_energy_eV_per_atom": -1.487, "energy_above_hull_meV_per_atom": 1, "cohesive_energy_eV_per_atom": 4.7, "band_gap_eV": 0.94, "gap_is_direct": false, "least_direct_gap_eV": 1.52, "density_g_per_cm3": 5.87, "volume_Å3_per_atom": 27.35, "magnetic_order": "none", "formation_energy_with_spin_orbit_eV_per_atom": -1.458, "band_gap_with_spin_orbit_eV": 0.87, "least_direct_gap_with_spin_orbit_eV": 1.45, "dimensions_of_bonding": 3, "is_polar": false, "nearest_neighbours_Å": {"Zr–Se": 2.69, "Sc–Se": 2.7, "Tl–Se": 3.23}, "neighbours": {"Tl": "6 Se (2 at 3.23, 2 at 3.24 and 2 at 3.25 Å)", "Sc": "6 Se (2 at 2.70, 2 at 2.71 and 2 at 2.72 Å) [ScSe₆ octahedron]", "Zr": "6 Se (4 at 2.69 and 2 at 2.71 Å) [ZrSe₆ octahedron]", "Se1": "1 Zr at 2.71 Å, 2 Sc at 2.72 Å and 2 Tl at 3.23 Å", "Se2": "1 Zr at 2.69 Å, 2 Sc at 2.70 and 2.71 Å and 2 Tl at 3.24 and 3.25 Å"}, "shortest_distances_of_other_pairs_Å": {"Sc–Sc": 3.85, "Tl–Tl": 3.86, "Sc–Zr": 3.86}, "lowest_mixture_of_other_formulas": [{"formula": "TlScSe2", "space_group": "R-3m", "share_of_atoms": 0.727, "formation_energy_eV_per_atom": -1.457, "structure_is_from": "the Materials Project"}, {"formula": "ZrSe2", "space_group": "P-3m1", "share_of_atoms": 0.273, "formation_energy_eV_per_atom": -1.57, "structure_is_from": "the Materials Project"}], "energy_above_that_mixture_meV_per_atom": 1}, "structure": {"cell": {"a": 6.696, "b": 11.621, "c": 8.051, "beta": 106.19}, "sites": [["Tl", "4g", 0, 0.166, 0], ["Sc", "4h", 0, 0.3321, 0.5], ["Zr", "2c", 0, 0, 0.5], ["Se", "4i", 0.2676, 0, 0.3023], ["Se", "8j", 0.233, 0.1647, 0.6976]], "relaxed_in": "r²SCAN+rVV10", "before_relaxation": {"source": "a calculated one from the Alexandria database", "space_group": "C2/m", "cell": {"a": 6.752, "b": 11.712, "c": 8.177, "beta": 106.05}, "sites": [["Tl", "4g", 0, 0.1656, 0], ["Sc", "4h", 0, 0.332, 0.5], ["Zr", "2c", 0, 0, 0.5], ["Se", "4i", 0.2679, 0, 0.3043], ["Se", "8j", 0.2321, 0.1652, 0.6958]]}}, "notes_on_the_results": {"notes": ["Through its 6 Se, Tl shares edges with 3 Tl, 4 Sc and 2 Zr, and corners with 4 Sc and 2 Zr. Through its 6 Se, Sc shares edges with 4 Tl, 3 Sc and 3 Zr, and corners with 4 Tl. Through its 6 Se, Zr shares edges with 4 Tl and 6 Sc, and corners with 4 Tl.", "The formation energy is relative to hcp Tl, hcp Sc (ferromagnetic in r²SCAN+rVV10, unlike the real metal; the moments lower that metal by about 40 meV per Sc atom), ω-Zr (lower in r²SCAN+rVV10 than its usual form) and trigonal Se.", "The relaxed crystal is itself among the listed phases, one from Alexandria.", "No moments survive from a start with parallel spins.", "The band gap is indirect, from the zone-boundary point k = (0, 0, 0.5) to the zone-boundary point k = (0.5, 0.5, 0). The least direct gap lies at the zone-boundary point k = (0, 0, 0.5). Here k is in the reciprocal axes of the conventional cell."], "on_the_method": {"known_error": "On compounds with a large volume per atom in our tests, it missed measured formation enthalpies by 0.06 eV per atom and volumes by 1.7% on average. Its competing phases and elements may have used any of our builds. Put on one zero, their energies agreed within 0.13 meV per atom in nine of ten, but about one magnetic run in fifty ended in another state."}}, "run_times": {"relaxation_and_ground_state": ["The learned potential PET-MAD, first guess at the structure, which DFT may not use (11 atoms): 8 s on 4 vCPUs (AMD EPYC).", "Our DFT code, r²SCAN+rVV10 single point, 2 runs (11 atoms): 11 s (3×3×3 k-mesh) and 15 s (30 k-points, spin-polarised) on 4 vCPUs (AMD EPYC).", "Our DFT code, r²SCAN+rVV10 relaxation, 3 runs (11 atoms): from 7 s (30 k-points, 6 steps) to 13 s (180 k-points, 2 steps) on 16 vCPUs (AMD EPYC), summing to 29 s.", "Our DFT code, r²SCAN+rVV10 single point with band energies, 2 runs (11 atoms, 40 k-points): 7 s (bands at 39 k-points) and 8 s (bands at 76 k-points) on 16 vCPUs (AMD EPYC).", "Our DFT code, r²SCAN+rVV10+SOC single point with band energies (11 atoms, 3×3×3 k-mesh, bands at 11 k-points): 9 s on 16 vCPUs (AMD EPYC).", "Together these used 16 vCPU-minutes."]}}